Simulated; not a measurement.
{"formula": "V12GaGe3", "space_group": "Pmmm", "property": "orbital make-up of the electronic states", "method": {"name": "r²SCAN, with Löwdin's projections of the states", "program": "our DFT code", "known_error": "In our tests on 61 crystals, our DFT code and VASP agreed within 0.05 eV on a centre and 1 point on a share nine times in ten, but another choice of orbitals often changes a share by 10 to 60% of itself, and typically moves a centre by 0.1 eV, or by 0.3 for an early metal's d and 0.7 for a metal's p."}, "notes": ["Our DFT code projects the states on free atoms' orbitals, made orthogonal by Löwdin's method, and our own script averages over energy, so counts and shares are approximate.", "A shell's centre is the mean energy of the middle 80% of its filled states, over all its element's atoms, and its marks are the means around their 10% and 90% points. Its count includes its share of the bonds, so a formally empty shell has one too.", "Energies are from the Fermi level, and states are counted down to −17 eV. A shell may have gaps between its marks, so its centre is a mean and needn't be a level. Weight in a distant band can pull a mark far out, and the centre too.", "Densities of states are of both spins, and are converged to about 5%, except beside narrow peaks and in dips. Those at the Fermi level are averaged over about 0.1 eV, so beside a steep edge they take in its tail.", "The rest of the states lies in shells that aren't named, such as most elements' outer s, or in no orbital, as between the atoms. Most metals' empty p shells aren't projected on, so their neighbours' counts and shares take in part of that weight."], "caution": "The crystal's structure or ground state is in some doubt; see the notes after the results.", "values": {"filled_shells": {"V 3d": {"electrons_per_atom": 4.0, "centre_eV": -1.49, "lower_mark_eV": -3.7, "upper_mark_eV": -0.2}, "Ga 4s": {"electrons_per_atom": 1.2, "centre_eV": -7.36, "lower_mark_eV": -7.8, "upper_mark_eV": -4.4}, "Ga 4p": {"electrons_per_atom": 2.8, "centre_eV": -2.8, "lower_mark_eV": -4.9, "upper_mark_eV": -0.9}, "Ge 4s": {"electrons_per_atom": 1.3, "centre_eV": -9.63, "lower_mark_eV": -10.3, "upper_mark_eV": -7.0}, "Ge 4p": {"electrons_per_atom": 3.3, "centre_eV": -3.64, "lower_mark_eV": -5.2, "upper_mark_eV": -1.5}}, "states_at_the_fermi_level_per_eV_per_atom": 1.2, "mean_states_per_eV_per_atom_in_ranges_from_the_fermi_level": {"−1.5 to 0 eV": 1.16, "−0.3 to 0 eV": 1.52, "0 to 0.3 eV": 0.99, "0 to 1.5 eV": 0.67}, "shares_at_the_fermi_level_percent": {"V 3d": 88, "Ge 4p": 3, "Ga 4p": 2, "the rest": 7}, "states_at_the_fermi_level_per_eV_per_atom_of_its_element": {"V 3d": 1.41, "Ga 4s": 0.016, "Ga 4p": 0.3, "Ge 4s": 0.017, "Ge 4p": 0.18}}, "structure": {"cell": {"a": 4.739, "b": 4.742, "c": 9.483}, "sites": [["V", "2i", 0.2489, 0, 0], ["V", "2j", 0.2498, 0, 0.5], ["V", "2r", 0, 0.5, 0.1247], ["V", "2r", 0, 0.5, 0.3738], ["V", "4v", 0.5, 0.2496, 0.2512], ["Ga", "1f", 0.5, 0.5, 0], ["Ge", "1h", 0.5, 0.5, 0.5], ["Ge", "2q", 0, 0, 0.2504]], "relaxed_in": "r²SCAN", "starting_structure": "a calculated one from the Alexandria database"}, "ground_state": {"method": "r²SCAN", "program": "our DFT code", "energy_above_hull_meV_per_atom": 14, "magnetic_order": "ferromagnetic"}, "notes_on_the_results": {"notes": ["Within 1.5 eV of the Fermi level the density of states, per eV and atom and averaged over about 0.1 eV, is highest (1.72) at −0.25 eV. It stays above half of that from −0.83 to +0.23 eV. Within 1.5 eV of the Fermi level it is lowest (0.39) at +0.45 eV.", "The remaining notes are on the crystal's structure and ground state.", "DFT often gives a metal weak moments that the real one lacks, so this one's may not be real."]}, "run_times": {"this_property": ["Our DFT code, r²SCAN single point with density of states (16 atoms, 256 k-points, 1,372-point k-mesh for the density of states, spin-polarised): 2.2 min on 16 vCPUs (AMD EPYC)."]}}